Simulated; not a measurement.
{"formula": "NiPdSe", "space_group": "Pnma", "property": "electric field gradients and quadrupole couplings", "method": {"name": "r²SCAN", "program": "our DFT code", "known_error": "In our tests on 74 crystals, 83 quadrupole couplings of various elements lay typically 10% from the measured ones, and within 25% four times in five, though small ones can be far off."}, "notes": ["The gradients are for atoms at rest. Vzz is the tensor's principal value of largest size. A coupling is the size of eQVzz/h, for the isotope's tabulated quadrupole moment Q (Stone, IAEA, INDC(NDS)-0833, 2021).", "The gradient at Ni is less sure than the known error says. In our repeats of gradients over 0.3 × 10²¹ V/m² that passed our other checks, our DFT code's and VASP's sizes differed by over a quarter at 17 of 48 sites of Ni and 12 of 44 of Ir, against 4% of all others."], "caution": "Some of these results are doubtful; see the notes after them.", "values": {"sites": {"Ni": {"Vzz_1e21_V_per_m2": -2.62, "asymmetry": 0.3, "Vzz_axis": "towards a neighbouring Se", "isotope": "61Ni", "quadrupole_coupling_size_MHz": 10.3, "highest_NQR_line_MHz": 5.21}, "Pd": {"Vzz_1e21_V_per_m2": null}, "Se": {"Vzz_1e21_V_per_m2": 6.31, "asymmetry": 0.13}}}, "structure": {"cell": {"a": 8.309, "b": 3.567, "c": 5.958}, "sites": [["Ni", "4c", 0.1153, 0.25, 0.01], ["Pd", "4c", 0.418, 0.25, 0.8497], ["Se", "4c", 0.3421, 0.25, 0.2653]], "relaxed_in": "r²SCAN", "starting_structure": "a calculated one from the Alexandria database"}, "ground_state": {"method": "r²SCAN", "program": "our DFT code", "energy_above_hull_meV_per_atom": 71, "magnetic_order": "none"}, "notes_on_the_results": {"notes": ["In 10²¹ V/m², Vzz comes out as −1.45 (asymmetry 0.08) at Pd. That isn't given as a value, since it's what is left of large parts that cancel, on which our codes have disagreed.", "By Löwdin's projections, Ni's d orbitals hold 8.91 electrons, and dxy + dx²−y² − (dxz + dyz)/2 − dz² is −0.07, with z along the axis of Vzz. These counts move charge from anions to cations, so they compare only between sites with like neighbours, and to about 0.03 electron. A positive imbalance makes Vzz more positive, but uneven p orbitals, which aren't counted, often outweigh it.", "At Se, a coarser mesh of k-points may change the gradient by up to a quarter, or by 0.04 × 10²¹ V/m² where it is small."]}, "run_times": {"this_property": ["Our DFT code, r²SCAN single point with electric field gradients (12 atoms, 1,040 k-points): 19 s on 16 vCPUs (AMD EPYC).", "Our DFT code, r²SCAN single point with electric field gradients (12 atoms, 490 k-points): 29 s on 4 vCPUs (AMD EPYC).", "Our DFT code, r²SCAN single point (12 atoms, 490 k-points): 44 s on 4 vCPUs (AMD EPYC).", "Together these used 9.9 vCPU-minutes."]}}